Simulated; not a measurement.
{"formula": "BeZnSi2P4", "space_group": "I-4", "property": "point defect", "of": {"defect": "Ni on Zn's site"}, "method": {"name": "r²SCAN supercell at one k-point, searched from several starting structures in PBEsol, corrected for its size, and set against HSE06's band edges", "program": "VASP 6.6.1, with our DFT code for the band edges and the permittivity, and pydefect 0.10.1 for the correction", "known_error": "Twenty-nine levels of Ti to Cu, nearly all in tetrahedral semiconductors, were 0.2 eV from measured ones on average, but both in gaps of over 3.5 eV were 0.8 too high; formation energies were 0.5 eV off for Schottky and Frenkel pairs, nearly all in halides, and a like calculation of neutral oxygen vacancies was 0.8 eV off."}, "notes": ["Charges from +2 to −2 were calculated, in a supercell of 48 atoms whose images lie 9.8 Å apart. There, at one mean-value k-point, away from Γ, VASP relaxed 22 defect structures with PBEsol, and then, with r²SCAN, the best at each charge that the defect held. A relaxation stops, often at its first step in the second functional, once it is predicted to gain under 4 meV more in the first or 8 meV in the second, and that gain is counted. One that runs out of steps may have up to 50 meV left. The size correction (after Kumagai and Oba) uses a static permittivity of 10.5 to 10.8 by axis.", "The remaining notes are on the crystal's structure and ground state.", "The gap in r²SCAN is typically 20 to 30% too narrow, by our tests."], "caution": "Some of these results are doubtful; see the notes after them.", "structure": {"cell": {"a": 5.242, "c": 10.356}, "sites": [["Be", "2a", 0, 0, 0], ["Zn", "2c", 0, 0.5, 0.25], ["Si", "2b", 0, 0, 0.5], ["Si", "2d", 0, 0.5, 0.75], ["P", "8g", 0.2372, 0.2519, 0.8803]], "relaxed_in": "r²SCAN", "starting_structure": "a calculated one from the Open Quantum Materials Database"}, "values": {"host_band_gap_eV": 1.97, "stable_charges": [1, 0, -1, -2], "transition_levels": [{"charges": "+1/0", "above_valence_band_eV": 0.36, "below_conduction_band_eV": 1.61}, {"charges": "0/-1", "above_valence_band_eV": 1.19, "below_conduction_band_eV": 0.78}, {"charges": "-1/-2", "above_valence_band_eV": 1.9, "below_conduction_band_eV": 0.07}], "formation_energy_with_fermi_level_at_valence_band_top_eV": {"+2": 0.83, "+1": 0.44, "0": 0.8, "-1": 1.99, "-2": 3.9}, "formation_energy_with_fermi_level_in_mid_gap_eV": 0.8, "growth_for_these_energies": {"favours_the_defect": "most", "chemical_potentials_from_elements_at_0_K_eV": {"Ni": -0.76, "Zn": -0.9}, "in_equilibrium_with": ["the phases into which the crystal would decompose, in its place", "solid ZnSiP₂ from the Materials Project", "solid NiP₂ from the Materials Project", "solid NiSi from the Materials Project", "solid NiSi₃P₄ from the Materials Project"]}, "unpaired_electrons": {"+1": 3, "0": 2, "-1": 1, "-2": 0}, "capture_of_a_carrier": {"charge_before": -1, "captures": "hole", "zero_phonon_line_eV": 1.19, "relaxation_energy_eV": 0.13, "mean_phonon_energy_meV": 39, "huang_rhys_factor": 3.2, "classical_barrier_to_nonradiative_capture_eV": 2.27, "emission_peak_if_radiative_eV": 1.07, "emission_width_at_300_K_eV": 0.21}}, "ground_state": {"method": "r²SCAN", "program": "our DFT code", "energy_above_hull_meV_per_atom": 10, "magnetic_order": "none"}, "notes_on_the_results": {"notes": ["Aligned by the mean electrostatic potential, HSE06's valence-band top lies 0.33 eV below r²SCAN's, and its conduction-band bottom 0.07 eV above r²SCAN's, whose gap is 1.58 eV with the supercell's settings. Unless it is said below, a deep level stays put while those edges move, so its depth changes by that edge's shift.", "At a charge of 0, with two unpaired electrons and 72% of the atoms' spin on one Ni, it has 4 P at 2.24 to 2.27 Å, where Zn had 4 P at 2.34 Å. At a charge of −1, with one unpaired electron and 78% of the atoms' spin on one Ni, it has 4 P at 2.23 Å, where Zn had 4 P at 2.34 Å. At a charge of +1, with three unpaired electrons and 58% of the atoms' spin on one Ni, it has 4 P at 2.25 Å, where Zn had 4 P at 2.34 Å. At a charge of −2, it has 4 P at 2.18 Å, where Zn had 4 P at 2.34 Å.", "These energies put the crystal 10 meV per atom above its competing phases of other formulas, which is within the functional's error, so it is taken as level with them, which narrows the chemical potentials' range or fixes them.", "At a charge of −1 the defect can capture a hole from the valence-band top, which frees 1.19 eV. The atoms then move, by 1.2 amu^½ Å in mass-weighted distance, and give 0.13 eV to phonons, so the emission peaks at 1.07 eV. Of that relaxation, 0.03 eV is the correction for the cell's size, mostly for the ions' polarisation beyond it. The motion and its forces are only those within the cell. By the forces that set off that motion, the phonons' mean energy is 39 meV, and so the Huang–Rhys factor is 3.2. That makes the band 0.16 eV wide at half its height in the cold, and 0.21 eV at 300 K. The two states' parabolas cross 2.3 eV up, which is the classical barrier to capture without light. Any error in HSE06's gap passes into these energies. Stiff modes rule the phonons' mean energy, so the Huang–Rhys factor is a lower bound. This isn't the light of a transition within Ni's own d or f shells, which wasn't calculated. In our tests in GaN, this method's emission peaks were 0.15 to 0.9 eV too low.", "Where Ni has a partly filled d or f shell, its levels are less sure, since r²SCAN misplaces such a shell. That near the conduction-band bottom, and at so high a charge, (−1/−2) may not lie in the gap at all, given the error of the correction for the cell's size.", "With the Fermi level less than 0.02 eV below the conduction-band bottom its energy is below zero, so it would form until it had pushed the Fermi level back.", "At a charge of +2, where it isn't stable, the last carriers may be the band's own, which only so small a cell holds near the defect. The level (−1/−2) lies inside r²SCAN's own conduction band, and would leave the gap if it moved with that edge to HSE06's. An electron that might trap itself beside it wasn't sought. Only the nearest neighbours are listed, so longer bonds may be left out."]}, "run_times": {"this_property": ["Our DFT code, r²SCAN single point (8 atoms, 75 k-points): 6 s on 4 vCPUs (AMD EPYC).", "Our DFT code, HSE06 single point with band energies (8 atoms, 75 k-points, bands at 4 k-points): 61 s on 16 vCPUs (AMD EPYC).", "Our DFT code, r²SCAN single point with band energies (8 atoms, 128 k-points, bands at 4 k-points): 9 s on 4 vCPUs (AMD EPYC).", "Our DFT code, r²SCAN DFPT Γ-point phonons, permittivity and Born charges with their ground state (8 atoms, 5×5×5 k-mesh, further k-points of its own for the field's response): 15 s on 16 vCPUs (AMD EPYC).", "pydefect, finite-size charge corrections, 22 runs: 2 to 3 s each on 4 vCPUs (AMD EPYC), summing to 58 s.", "Its runs, timed or not, include those on the perfect crystal, and any on an element, but not those behind its hull of competing phases."]}}